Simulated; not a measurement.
{"formula": "TaVPd6", "space_group": "P4/mmm", "property": "magnetic ground state among collinear orders", "method": {"name": "r²SCAN", "program": "dft", "known_error": "On metals of V to Ni other than oxides and halides in our tests, it told rightly whether a magnet has a net moment or is an antiferromagnet in 82 of 96, made strong magnets' net moments 14% too large on average, and gave moments to 13 of 22 that have no magnetic order. Its competing phases and elements may have used any of our builds. Put on one zero, their energies agreed within 0.13 meV per atom in nine of ten, but about one magnetic run in fifty ended in another state."}, "notes": ["The moments are spins alone, and a site's is that within a sphere whose radius is about 0.4 of its atom's shortest bond.", "The values with spin–orbit coupling rest on a further run, with no atom moved and the spins started along c. All the others leave it out.", "Plain r²SCAN's moments in the antiferromagnetic metals that we tested were about right where the measured ones are large, but 1 to 2 μB too high where those are about 2 μB or less. Plain r²SCAN also gives moments, small or large, to many metals that have no magnetic order."], "caution": "Some of these results are doubtful; see the notes after them.", "structure": {"cell": {"a": 5.571, "c": 3.88}, "sites": [["Ta", "1a", 0, 0, 0], ["V", "1c", 0.5, 0.5, 0], ["Pd", "2f", 0, 0.5, 0], ["Pd", "4k", 0.2468, 0.2468, 0.5]], "relaxed_in": "r²SCAN", "starting_structure": "a calculated one from the Alexandria database"}, "values": {"magnetic_order": "antiferromagnetic", "kind_of_order_is_decided_in_this_method": true, "net_moment_μB_per_formula_unit": 0.0, "site_moments_μB": {"V": [2.2, -2.2]}, "with_spin_orbit": {"sizes_of_spin_moments_μB": {"V": 2.19}}, "without_it_on_the_same_k_points": {"sizes_of_spin_moments_μB": {"V": 2.2}}, "list_of_orders": [{"order": "parallel spins", "energy_meV_per_magnetic_atom": 0}, {"order": "spins opposed in none of the V–V pairs at 3.92 Å and all at 5.53 Å", "energy_meV_per_magnetic_atom": 1.2}, {"order": "the ground state's order (spins opposed in all of the V–V pairs at 3.92 Å and half at 5.53 Å)", "energy_meV_per_magnetic_atom": 4.4}, {"order": "spins opposed in none of the V–V pairs at 3.92 Å and half at 5.53 Å", "energy_meV_per_magnetic_atom": 5.0}]}, "ground_state": {"method": "r²SCAN", "program": "dft", "energy_above_hull_meV_per_atom": 4}, "notes_on_the_results": {"notes": ["By their coarse meshes of k-points, the list's energies can be several meV off.", "Spins are opposed in all of the V–V pairs at 3.88 Å and in half at 5.57 Å. The spins form alternating (101) layers, 3.2 Å apart.", "This is the lowest state found from eight collinear starts. The list's distances and energies, per V, are from rougher runs with fewer k-points, on the structure relaxed from parallel spins. With the two compared states relaxed and with the full k-points, this state lies 31 meV per V below parallel spins. The list leaves out further states, from +9.8 up."]}}